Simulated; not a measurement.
{"formula": "Y9InSi3S21", "space_group": "R3", "property": "relaxed structure and formation energy", "method": {"name": "r²SCAN", "program": "dft", "known_error": "On compounds other than oxides and halides in our tests, it missed measured formation enthalpies by 0.06 eV per atom and volumes by 1.6% on average. Its competing phases and elements may have used any of our builds. Put on one zero, their energies agreed within 0.13 meV per atom in nine of ten, but about one magnetic run in fifty ended in another state."}, "notes": ["A learned potential took the relaxation's first steps, and DFT finished it. No distortion of lower symmetry was looked for, except any that an order of spins or orbitals brings, so the crystal may be unstable against one.", "The hull is built from a list of measured and predicted phases of these elements, in the same method. Most of those were relaxed by a learned potential and then loosely by DFT, which in a few left the potential's cell as it was.", "In our tests the cohesive energies of 22 transition metals missed by 0.4 eV per atom on average, and a compound carries its elements' errors in proportion.", "A label such as Y1 counts that element's sites, in the structure's order.", "Our list of phases has no other structure of this formula, so none was compared.", "The gap in r²SCAN is typically 20 to 30% too narrow, by our tests."], "caution": "Some of these results are doubtful; see the notes after them.", "structure": {"cell": {"a": 17.138, "c": 17.038}, "sites": [["Y", "9b", 0.0305, 0.1983, 0], ["Y", "9b", 0.0323, 0.1879, 0.6613], ["Y", "9b", 0.0348, 0.1998, 0.3218], ["Y", "9b", 0.1665, 0.6987, 0.489], ["Y", "9b", 0.1679, 0.7009, 0.166], ["Y", "9b", 0.1771, 0.6979, 0.8279], ["In", "3a", 0, 0, 0.4005], ["In", "3a", 0, 0, 0.9008], ["Si", "9b", 0.0011, 0.6698, 0.0237], ["Si", "9b", 0.0034, 0.3335, 0.5238], ["S", "9b", 0.0047, 0.6691, 0.9006], ["S", "9b", 0.0054, 0.3367, 0.4006], ["S", "9b", 0.0153, 0.5604, 0.4061], ["S", "9b", 0.0219, 0.1374, 0.4793], ["S", "9b", 0.0225, 0.5635, 0.7411], ["S", "9b", 0.0222, 0.139, 0.8198], ["S", "9b", 0.0233, 0.5676, 0.073], ["S", "9b", 0.0227, 0.1417, 0.1525], ["S", "9b", 0.1202, 0.3515, 0.9074], ["S", "9b", 0.1247, 0.3506, 0.5741], ["S", "9b", 0.1243, 0.3585, 0.2388], ["S", "9b", 0.1366, 0.1169, 0.9799], ["S", "9b", 0.1396, 0.1149, 0.3192], ["S", "9b", 0.1422, 0.1192, 0.6524]], "relaxed_in": "r²SCAN", "before_relaxation": {"source": "a guess, made by putting other elements into another crystal's structure, and relaxing or resizing it with learned potentials", "space_group": "R3", "cell": {"a": 17.249, "c": 16.813}, "sites": [["Y", "9b", 0.0334, 0.1993, 0], ["Y", "9b", 0.0354, 0.1886, 0.6617], ["Y", "9b", 0.0384, 0.2005, 0.3225], ["Y", "9b", 0.1693, 0.7025, 0.4899], ["Y", "9b", 0.1696, 0.703, 0.166], ["Y", "9b", 0.1796, 0.7012, 0.828], ["In", "3a", 0, 0, 0.4042], ["In", "3a", 0, 0, 0.9045], ["Si", "9b", 0.0006, 0.6692, 0.0248], ["Si", "9b", 0.0028, 0.3334, 0.5248], ["S", "9b", 0.0044, 0.669, 0.9005], ["S", "9b", 0.0053, 0.3365, 0.4005], ["S", "9b", 0.0177, 0.5623, 0.4077], ["S", "9b", 0.0243, 0.138, 0.4836], ["S", "9b", 0.0242, 0.5656, 0.7423], ["S", "9b", 0.0254, 0.1399, 0.8245], ["S", "9b", 0.0248, 0.5688, 0.0741], ["S", "9b", 0.0256, 0.1429, 0.1557], ["S", "9b", 0.1208, 0.3538, 0.9087], ["S", "9b", 0.1244, 0.3524, 0.5755], ["S", "9b", 0.1245, 0.3602, 0.2402], ["S", "9b", 0.1374, 0.1149, 0.9841], ["S", "9b", 0.1403, 0.1128, 0.3236], ["S", "9b", 0.1432, 0.1174, 0.6559]]}}, "values": {"formation_energy_eV_per_atom": -1.853, "energy_above_hull_meV_per_atom": 1, "cohesive_energy_eV_per_atom": 5.25, "band_gap_eV": 2.42, "density_g_per_cm3": 3.84, "volume_Å3_per_atom": 21.24, "magnetic_order": "none", "dimensions_of_bonding": 3, "is_polar": true, "nearest_neighbours_Å": {"Si–S": 2.1, "In–S": 2.57, "Y–S": 2.68}, "neighbours": {"Y1, Y2, Y3, Y4, Y5 and Y6": "8 S at 2.68 to 3.22 Å", "In1 and In2": "6 S at 2.57 to 2.61 Å [InS₆ octahedron, angles 85 to 95°]", "Si1 and Si2": "4 S at 2.10 to 2.14 Å [SiS₄ tetrahedron, angles 104 to 115°]", "S1, S2, S3, S5, S7, S9, S10 and S11": "1 Si at 2.10 to 2.14 Å and 3 Y at 2.74 to 3.08 Å", "S4, S6 and S13": "1 In at 2.57 to 2.61 Å and 4 Y (3 at 2.80 to 2.86 and 1 at 3.20 to 3.22 Å)", "S8 and S14": "4 Y at 2.68 to 3.03 Å", "S12": "1 In at 2.57 Å and 4 Y at 2.81 to 3.19 Å"}, "shortest_distances_of_other_pairs_Å": {"Y–In": 3.44, "Y–Si": 3.49}, "lowest_mixture_of_other_formulas": [{"formula": "Y4Si3S12", "space_group": "P2_1/c", "share_of_atoms": 0.559, "formation_energy_eV_per_atom": -1.633, "structure_is_by_analogy": true}, {"formula": "Y2S3", "space_group": "Ia-3", "share_of_atoms": 0.368, "formation_energy_eV_per_atom": -2.408, "structure_is_by_analogy": true}, {"formula": "In2S3", "space_group": "I4_1/amd", "share_of_atoms": 0.073, "formation_energy_eV_per_atom": -0.767, "structure_is_from": "the Materials Project"}], "energy_above_that_mixture_meV_per_atom": 1}, "notes_on_the_results": {"notes": ["Through their 8 S, Y1 and Y3 to Y5 each share faces with 2 Y and 1 In, edges with 4 Y and 1 Si, and corners with 6 Y and 2 Si. Through their 8 S, Y2 and Y6 each share faces with 2 Y, edges with 4 Y and 1 Si, and corners with 6 Y, 2 In and 2 Si. Through its 6 S, each In shares faces with 6 Y, and corners with 6 Y. Through its 4 S, each Si shares edges with 3 Y, and corners with 6 Y.", "The formation energy is relative to hcp Y (ferromagnetic in r²SCAN, unlike the real metal; the moments lower that metal by about 40 meV per Y atom), tetragonal In, diamond Si and orthorhombic S₈.", "The Y₂S₃ in the mixture lies 9 meV per atom below a measured form, which is in space group P2_1/m (COD 4030479).", "The relaxed crystal is itself among the listed phases, one built by analogy with a form of Sm₉InSi₃S₂₁.", "No moments survive from a start with parallel spins.", "Whether the band gap is direct is left open, since the calculated cell is nearly 3 copies of a smaller one, whose bands it folds together."]}, "run_times": {"relaxation_and_ground_state": ["The learned potential PET-MAD, first guess at the structure, which DFT may not use (68 atoms): 16 s on 4 vCPUs (AMD EPYC).", "r²SCAN single point, 2 runs (68 atoms): 22 s (2×2×2 k-mesh, spin-polarised) and 50 s (54 k-points) on 16 vCPUs (AMD EPYC).", "r²SCAN relaxation (68 atoms, 2×2×2 k-mesh, 7 steps): 28 s on 16 vCPUs (AMD EPYC).", "r²SCAN single point with band energies, 2 runs (68 atoms, 2×2×2 k-mesh): 54 s (bands at 11 k-points) and 2.6 min (bands at 29 k-points) on 16 vCPUs (Intel Xeon).", "Together these used 84 vCPU-minutes."]}}